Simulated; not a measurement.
{"formula": "Nb2Co2Al", "space_group": "P4/mbm", "property": "magnetic ordering temperature, exchange couplings and magnons", "method": {"name": "r²SCAN linear response, with a classical Monte Carlo", "program": "The DFT code and UppASD 6.0.2"}, "notes": ["The spins are turned slightly, with all the electrons free to relax, and the energy is mapped on E = −Σ J e·e over pairs of unit vectors, so a positive J favours parallel spins.", "The model leaves out anisotropy, which can hold a collinear order against a small gain.", "The Curie–Weiss temperature is much rougher than an ordering temperature, and can have the wrong sign where couplings compete.", "A coupling's neighbours are the number of such pairs that an atom of its first site has, on average.", "The remaining notes are on the crystal's structure and ground state.", "r²SCAN puts the magnetic metals Cr, Fe and Co too low in energy beside many of their compounds, so one that has been made can seem unstable, most of all where that element is among its competing phases.", "r²SCAN can give a metal moments that are too large, or that the real one lacks, and can choose the wrong order."], "caution": "Some of these results are doubtful; see the notes after them.", "values": {"neel_temperature_K": null, "mean_field_temperature_K": null, "curie_weiss_temperature_K": -236, "model_keeps_the_order": false, "magnon_bandwidth_meV": null, "mean_spins_with_what_they_induce_μB": {"Co": 0.72}, "chief_couplings": [{"pair": "Co–Co", "distance_Å": 2.51, "neighbours": 1, "spins": "parallel", "J_meV": -27.8}, {"pair": "Co–Co", "distance_Å": 3.09, "neighbours": 2, "spins": "parallel", "J_meV": 20.9}, {"pair": "Co–Co", "distance_Å": 3.8, "neighbours": 4, "spins": "opposed", "J_meV": -12.6}, {"pair": "Co–Co", "distance_Å": 3.98, "neighbours": 2, "spins": "parallel", "J_meV": 0.0}, {"pair": "Co–Co", "distance_Å": 4.9, "neighbours": 8, "spins": "opposed", "J_meV": -4.0}, {"pair": "Co–Co", "distance_Å": 6.18, "neighbours": 2, "spins": "parallel", "J_meV": 3.3}, {"pair": "Co–Co", "distance_Å": 6.67, "neighbours": 2, "spins": "parallel", "J_meV": 1.4}, {"pair": "Co–Co", "distance_Å": 7.18, "neighbours": 1, "spins": "parallel", "J_meV": 3.1}]}, "structure": {"cell": {"a": 6.853, "c": 3.089}, "sites": [["Nb", "4g", 0.1713, 0.6713, 0], ["Co", "4h", 0.3706, 0.8706, 0.5], ["Al", "2b", 0, 0, 0.5]], "relaxed_in": "r²SCAN", "starting_structure": "a calculated one from the Alexandria database"}, "ground_state": {"method": "r²SCAN", "program": "dft", "energy_above_hull_meV_per_atom": 154, "magnetic_order": "antiferromagnetic"}, "notes_on_the_results": {"notes": ["In this calculation it is a metal.", "All of one atom's couplings add up to: Co +103 meV. In such a sum each counts as positive where it favours this order. The model fades them out between 12 and 24 Å, and each sum is of the faded ones, though the chief couplings are given whole. In the model, parallel spins lie 82 meV per spin above this order, with the structure held.", "Cooled in UppASD, the model ends in a spiral or canted state, 2.2 meV per spin below this order. That gain is 4.0% of the cooled state's energy. In that state the Co–Co pairs at 2.51 Å that are parallel in this order have a mean cosine of +0.22, and the Co–Co pairs at 3.80 Å that are opposed in this order have a mean cosine of −0.78.", "In a classical Monte Carlo (UppASD) the cooled state orders at 207 K, against 417 K in mean field. Since that state isn't the collinear order that was calculated, neither of its temperatures is given as a value. Couplings from small turns may not hold so far from the calculated order, so they suggest only that turning some spins would lower it. Moments this small change their size as they turn, which the model leaves out, so the temperatures may be wrong by a factor of two or more.", "The response is on a k-mesh of 768 points, with a smearing of 0.1 eV.", "A metal's distant couplings converge slowly. In our test on 142 metals of up to 16 atoms, by the force theorem, a k-mesh 1.5 times as fine, with the couplings faded out by 36 Å, changed the mean-field temperature by a median 1%. It changed those stiffnesses and magnon speeds that we would give as values by a median 3%, and one in ten by over 14%, and it reversed the order's stability against small turns in 9 of the metals."]}, "run_times": {"this_property": ["r²SCAN single point (10 atoms, 108 k-points, spin-polarised, light settings): 10 s on 4 vCPUs (Intel Xeon).", "r²SCAN single point with exchange couplings (10 atoms, 768 k-points, spin-polarised): 5.4 min on 16 vCPUs (Intel Xeon).", "UppASD, classical Heisenberg Monte Carlo temperature scan with the model's ground state (4 spins and 3,130 couplings per cell, supercells of some thousands of spins): 11 min on 4 vCPUs (AMD EPYC).", "UppASD, classical Heisenberg Monte Carlo temperature scan with the model's ground state, repeated with runs 16 times as long (4 spins and 3,130 couplings per cell, supercells of some thousands of spins): 15 min on 16 vCPUs (AMD EPYC).", "Together these used 6.1 vCPU-hours."]}}